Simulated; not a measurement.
{"formula": "CsSbSiS4", "space_group": "P2_1/m", "property": "relaxed structure and formation energy", "method": {"name": "r²SCAN+rVV10", "program": "dft"}, "notes": ["A learned potential took the relaxation's first steps, and DFT finished it. No distortion of lower symmetry was looked for, except any that an order of spins or orbitals brings, so the crystal may be unstable against one.", "The values with spin–orbit coupling rest on a further run, with no atom moved. All the others leave it out.", "The hull is built from a list of measured and predicted phases of these elements, in the same method. Most of those were relaxed by a learned potential and then loosely by DFT, which in a few left the potential's cell as it was.", "A label such as S1 counts that element's sites, in the structure's order.", "The gap in r²SCAN+rVV10 is typically 20 to 30% too narrow, by our tests."], "structure": {"cell": {"a": 6.485, "b": 6.709, "c": 9.531, "beta": 110.78}, "sites": [["Cs", "2e", 0.2139, 0.25, 0.4416], ["Sb", "2e", 0.2766, 0.25, 1.0064], ["Si", "2e", 0.7249, 0.25, 0.8273], ["S", "2e", 0.9051, 0.25, 0.6879], ["S", "2e", 0.9261, 0.25, 0.0623], ["S", "4f", 0.4924, 0.4976, 0.2096]], "relaxed_in": "r²SCAN+rVV10", "before_relaxation": {"source": "a calculated one from the Alexandria database", "space_group": "P2_1/m", "cell": {"a": 6.97, "b": 6.789, "c": 9.489, "beta": 108.6}, "sites": [["Cs", "2e", 0.2249, 0.25, 0.4504], ["Sb", "2e", 0.2593, 0.25, 0.9992], ["Si", "2e", 0.749, 0.25, 0.836], ["S", "2e", 0.9209, 0.25, 0.6929], ["S", "2e", 0.9376, 0.25, 0.0668], ["S", "4f", 0.4551, 0.502, 0.1977]]}}, "values": {"formation_energy_eV_per_atom": -0.878, "energy_above_hull_meV_per_atom": 22, "cohesive_energy_eV_per_atom": 3.83, "band_gap_eV": 2.05, "gap_is_direct": false, "least_direct_gap_eV": 2.17, "density_g_per_cm3": 3.52, "volume_Å3_per_atom": 27.69, "magnetic_order": "none", "formation_energy_with_spin_orbit_eV_per_atom": -0.874, "band_gap_with_spin_orbit_eV": 2.02, "least_direct_gap_with_spin_orbit_eV": 2.14, "dimensions_of_bonding": 3, "is_polar": false, "nearest_neighbours_Å": {"Si–S": 2.06, "Sb–S": 2.51, "Cs–S": 3.43}, "neighbours": {"Cs": "9 S (8 at 3.43 to 3.71 and 1 at 4.26 Å) and 1 Si at 3.98 Å [2 more S at 4.71 Å]", "Sb": "4 S (1 at 2.51, 2 at 2.56 and 1 at 3.14 Å) [SbS₃ trigonal pyramid; 2 more S at 3.40 Å]", "Si": "4 S (1 at 2.06, 2 at 2.15 and 1 at 2.16 Å) [SiS₄ tetrahedron, angles 104 to 113°]", "S1": "1 Si at 2.06 Å, 1 Sb at 3.14 Å (Si–S–Sb 78°) and 4 Cs (2 at 3.56, 1 at 3.59 and 1 at 4.26 Å)", "S2": "1 Si at 2.16 Å, 1 Sb at 2.51 Å (Si–S–Sb 92°) and 1 Cs at 3.43 Å", "S3": "1 Si at 2.15 Å, 1 Sb at 2.56 Å (Si–S–Sb 104°) and 2 Cs at 3.61 and 3.71 Å"}, "shortest_distances_of_other_pairs_Å": {"Sb–Si": 3.37}, "lowest_mixture_of_other_formulas": [{"formula": "Cs2Si2S5", "space_group": "C2/c", "share_of_atoms": 0.643, "formation_energy_eV_per_atom": -1.208, "structure_is_by_analogy": true}, {"formula": "Sb2S3", "space_group": "Pnma", "share_of_atoms": 0.357, "formation_energy_eV_per_atom": -0.319, "structure_is_from": "the Materials Project"}], "energy_above_that_mixture_meV_per_atom": 12}, "notes_on_the_results": {"notes": ["Through its 4 S, Sb shares an edge with 1 Si, and corners with 2 Si. Through its 4 S, Si shares an edge with 1 Sb, and corners with 2 Sb. That count leaves out Cs.", "The formation energy is relative to bcc Cs, rhombohedral Sb, diamond Si and orthorhombic S₈.", "The crystal lies 22 meV per atom above another structure of this formula, one from our own calculations in space group P2_1. That structure has a formation energy of −0.900 eV per atom and 27.9 Å³ per atom, and is listed with 14 atoms in its primitive cell. On its own mesh of k-points, that structure's gap is 2.4 eV in r²SCAN+rVV10.", "No moments survive from a start with parallel spins.", "The band gap is indirect, from a point near k = (0.5, 0.2, 0) to the zone-boundary point k = (0.5, 0, −0.5). The least direct gap lies at the zone-boundary point k = (0.5, 0, 0). Here k is in the reciprocal axes of the conventional cell."], "on_the_method": {"known_error": "On compounds with a large volume per atom in our tests, it missed measured formation enthalpies by 0.06 eV per atom and volumes by 1.7% on average. Its competing phases and elements may have used any of our builds. Put on one zero, their energies agreed within 0.13 meV per atom in nine of ten, but about one magnetic run in fifty ended in another state."}}, "run_times": {"relaxation_and_ground_state": ["The learned potential PET-MAD, first guess at the structure, which DFT may not use (14 atoms): 10 s on 4 vCPUs (Intel Xeon).", "r²SCAN+rVV10 single point, 2 runs (14 atoms): 7 s (18 k-points) and 16 s (24 k-points, spin-polarised) on 4 vCPUs (Intel Xeon).", "r²SCAN+rVV10 single point (14 atoms, 96 k-points): 9 s on 16 vCPUs (Intel Xeon).", "r²SCAN+rVV10 relaxation, 2 runs (14 atoms, 24 k-points): 7 s (2 steps) and 14 s (9 steps) on 16 vCPUs (Intel Xeon).", "r²SCAN+rVV10 single point with band energies, 2 runs (14 atoms, 24 k-points): 10 s (bands at 85 k-points) and 16 s (bands at 57 k-points) on 16 vCPUs (Intel Xeon).", "r²SCAN+rVV10+SOC single point with band energies (14 atoms, 18 k-points, bands at 14 k-points): 14 s on 16 vCPUs (Intel Xeon).", "Together these used 21 vCPU-minutes."]}}